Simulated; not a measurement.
{"formula": "Cu2TiS3", "space_group": "P2_1/m", "property": "Bader charges", "method": {"name": "r²SCAN+rVV10, with Bader's analysis of the density", "program": "our DFT code", "known_error": "In our tests on over 100 crystals, our DFT code's and VASP's mean charges of an element differed by 0.01 e in the median, and by about 0.3 e at most, in perchlorates, where our DFT code's match a calculation with all the electrons."}, "notes": ["Sites are numbered by element in the order of the structure's list, and are given only where an element's atoms differ by 0.05 e or more.", "A Bader charge is not an oxidation state: in a salt it's usually smaller, and in an alloy it also counts how the atoms share the space.", "Our own script averages the atoms' charges, and gives any maximum of the density on a bond between two like atoms of a non-metal or metalloid to those atoms.", "The remaining notes are on the crystal's structure and ground state.", "r²SCAN+rVV10 puts Cu's and Ag's filled d levels too high, so such a compound's gap is typically 0.6 to 1.1 eV too narrow, and can close."], "caution": "The crystal's structure or ground state is in some doubt; see the notes after the results.", "structure": {"cell": {"a": 6.623, "b": 3.481, "c": 9.39, "beta": 98.12}, "sites": [["Cu", "2e", 0.0766, 0.25, 0.4182], ["Cu", "2e", 0.6078, 0.25, 0.0771], ["Ti", "2e", 0.2399, 0.25, 0.7075], ["S", "2e", 0.5592, 0.25, 0.8272], ["S", "2e", 0.722, 0.25, 0.4802], ["S", "2e", 0.941, 0.25, 0.1789]], "relaxed_in": "r²SCAN+rVV10", "starting_structure": "a calculated one from the Alexandria database"}, "values": {"mean_charges_e": {"Cu": 0.45, "Ti": 1.73, "S": -0.87}, "charges_of_unlike_sites_e": {"Cu1": 0.42, "Cu2": 0.47, "S1": -0.79, "S2": -0.92, "S3": -0.9}, "mean_basin_volumes_Å3": {"Cu": 12.2, "Ti": 9.2, "S": 24.5}}, "ground_state": {"method": "r²SCAN+rVV10", "program": "our DFT code", "energy_above_hull_meV_per_atom": 80, "magnetic_order": "none"}, "notes_on_the_results": {"notes": ["The remaining notes are on the crystal's structure and ground state.", "Another structure of this formula, one built by analogy with a form of Cu₂TiTe₃, in space group C2/m, lies 65 meV per atom below the crystal."]}, "run_times": {"this_property": ["Our DFT code, r²SCAN+rVV10 single point with Bader charges (12 atoms, 180 k-points): 11 s on 16 vCPUs (AMD EPYC)."]}}